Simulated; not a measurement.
{"formula": "NpAsS", "space_group": "P2_1/m", "property": "surface energy and work function", "of": {"face": "(1 0 0)", "termination": "NpS, with As at 0.17 Å beneath it as cut"}, "method": {"name": "r²SCAN on a slab", "program": "dft"}, "notes": ["The slab is bare and stoichiometric. A learned potential (PET-OMat) chose its cut and starting positions, from which r²SCAN relaxed it.", "The values leave out spin–orbit coupling.", "The remaining notes are on the crystal's structure and ground state.", "A partly filled 5f shell has several states in r²SCAN, and a calculation can end in one that is up to 0.1 eV per atom above the lowest, with another gap and another ranking of the magnetic orders. In our tests, r²SCAN's volumes for metals with moments on uranium, plutonium or americium ran from 6% too small to 15% too large. An order of the 5f electrons can distort a crystal far more here than it really does: in our tests it strained a cubic one by 3.5%.", "The ground state's moments on neptunium are the spins alone, without the orbital moments that spin–orbit coupling brings. The real moments on neptunium, and their order, may be quite different, and in many such metals they vanish.", "DFT can miss strong correlation in the 5f bands of neptunium, so the real states at the Fermi level may be quite different.", "r²SCAN can give a metal moments that are too large, or that the real one lacks, and can choose the wrong order."], "caution": "Some of these results are doubtful; see the notes after them.", "values": {"surface_energy_J_per_m2": null, "work_function_eV": null}, "structure": {"cell": {"a": 3.946, "b": 3.898, "c": 8.544, "beta": 90.72}, "sites": [["Np", "2e", 0.2397, 0.25, 0.29], ["As", "2e", 0.7108, 0.25, 0.005], ["S", "2e", 0.2545, 0.25, 0.6299]], "relaxed_in": "r²SCAN", "starting_structure": "a calculated one from the Materials Project", "slab": {"atoms": 24, "thickness_A": 15.8, "surface_cell": {"a": 3.9, "b": 8.54, "gamma": 90.0}}}, "ground_state": {"method": "r²SCAN", "program": "dft", "energy_above_hull_meV_per_atom": 0, "magnetic_order": "ferromagnetic", "kind_of_order_is_decided_in_this_method": false}, "notes_on_the_results": {"notes": ["The slab, or the cell that it's set against, may not have kept the crystal's state of spins and orbitals. So its figures are unreliable, and none is given as a value.", "The cut breaks 12.0 Np–S (2.85 Å) and 6.0 Np–As (3.19 Å) bonds per nm², besides 6.0 As–As (3.00 Å) contacts, for the two new faces together.", "The remaining notes are on the crystal's structure and ground state.", "The crystal's relaxation began in space group P4/nmm with 6 atoms in the primitive cell, and didn't keep that symmetry.", "The magnetic order is undecided, since the lowest states are too close to rank with confidence.", "Spin–orbit coupling takes the ground state's density of states at the Fermi level from 0.11 to 0.15 per eV per atom."], "on_the_method": {"known_error": "None applies, since it gives no value."}}, "run_times": {"this_property": ["The learned potential PET-OMat, first guess at the structure, which DFT may not use (12 atoms): 8 s on 4 vCPUs (AMD EPYC).", "The learned potential PET-OMat, screening and relaxations of candidate slabs, 3 runs (at most 96 atoms): from 44 s (1 face) to 2.4 min (13 faces) on 16 vCPUs, summing to 4.0 min.", "r²SCAN relaxation in a fixed cell, 2 runs (24 atoms, 50 k-points, spin-polarised, cell with vacuum): 12 min (5 steps) and 15 min (7 steps) on 16 vCPUs.", "r²SCAN relaxation in a fixed cell (36 atoms, 25 k-points, spin-polarised, cell with vacuum, 8 steps): 2.8 h on 32 vCPUs (Intel Xeon).", "r²SCAN single point, 4 runs (spin-polarised): from 6.8 min (12 atoms, 833 k-points) to 11 min (24 atoms, 98 k-points, cell with vacuum) on 16 vCPUs (Intel Xeon), summing to 35 min.", "r²SCAN single point, 2 runs (spin-polarised, cell with vacuum): 39 min (24 atoms, 98 k-points) and 91 min (36 atoms, 49 k-points) on 32 vCPUs (Intel Xeon).", "r²SCAN single point, with its SCF unconverged, 2 runs (spin-polarised, cell with vacuum): 15 min (24 atoms, 98 k-points) and 37 min (36 atoms, 49 k-points) on 16 vCPUs (Intel Xeon).", "r²SCAN relaxation in a fixed cell, with its SCF unconverged, 2 runs (36 atoms, 25 k-points, spin-polarised, cell with vacuum): 97 min (7 steps) and 2.3 h (3 steps) on 16 vCPUs (Intel Xeon).", "r²SCAN relaxation in a fixed cell, unfinished (36 atoms, 25 k-points, spin-polarised, cell with vacuum): 5.0 h on 32 vCPUs (Intel Xeon).", "Together these used 413 vCPU-hours.", "These runs were for 4 cuts of its faces together."]}}